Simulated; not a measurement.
{"formula": "Zn3InGaO6", "space_group": "R3m", "property": "point defect", "of": {"defect": "Ga on In's site"}, "method": {"name": "r²SCAN supercell at one k-point, searched from several starting structures in PBEsol, corrected for its size, and set against HSE06's band edges", "program": "VASP 6.6.1, with our DFT code for the band edges and the permittivity, and pydefect 0.10.1 for the correction"}, "notes": ["Charges from +2 to −2 were calculated, in a supercell of 99 atoms whose images lie 9.9 Å apart. There, at one mean-value k-point, away from Γ, VASP relaxed 16 defect structures with PBEsol, and then, with r²SCAN, the best at each charge that the defect held. A relaxation stops, often at its first step in the second functional, once it is predicted to gain under 4 meV more in the first or 8 meV in the second, and that gain is counted. One that runs out of steps may have up to 50 meV left. The size correction (after Kumagai and Oba) uses a static permittivity of 9.6 to 11.5 by axis.", "O₂ is taken as no richer than at 1000 K and 1 bar, and all else is at 0 K.", "An electron that might trap itself beside it wasn't sought. Only the nearest neighbours are listed, so longer bonds may be left out. HSE06 often makes so wide a gap too narrow, by a few tenths of an eV or, in the widest, by over 2 eV, so levels may lie further from one edge or both than is given, and one just inside the true gap may be missed. The edges' error also passes into the formation energies of charged states, and of those with a shallow or localised carrier.", "The remaining notes are on the crystal's structure and ground state.", "The gap of an oxide of Zn, Cd, In or tetravalent Sn in r²SCAN is often half the real one."], "caution": "Some of these results are doubtful; see the notes after them.", "values": {"host_band_gap_eV": 2.8, "stable_charges": [0], "transition_levels": [], "formation_energy_with_fermi_level_at_valence_band_top_eV": {"0": 0.47}, "formation_energy_with_fermi_level_in_mid_gap_eV": 0.47, "growth_for_these_energies": {"favours_the_defect": "most", "chemical_potentials_from_elements_at_0_K_eV": {"Ga": -0.78, "In": 0.0}, "in_equilibrium_with": ["the phases into which the crystal would decompose, in its place", "solid In₂O₃ from the Materials Project", "solid ZnO from the Materials Project", "solid ZnGa₂O₄ from the Materials Project"]}}, "structure": {"cell": {"a": 3.288, "c": 41.393}, "sites": [["Zn", "3a", 0, 0, 0], ["Zn", "3a", 0, 0, 0.1243], ["Zn", "3a", 0, 0, 0.5197], ["In", "3a", 0, 0, 0.2599], ["Ga", "3a", 0, 0, 0.3955], ["O", "3a", 0, 0, 0.0624], ["O", "3a", 0, 0, 0.1719], ["O", "3a", 0, 0, 0.3481], ["O", "3a", 0, 0, 0.4431], ["O", "3a", 0, 0, 0.5671], ["O", "3a", 0, 0, 0.9528]], "relaxed_in": "r²SCAN", "starting_structure": "a calculated one from the Materials Project"}, "ground_state": {"method": "r²SCAN", "program": "our DFT code", "energy_above_hull_meV_per_atom": 14, "magnetic_order": "none"}, "notes_on_the_results": {"notes": ["Aligned by the mean electrostatic potential, HSE06's valence-band top lies 0.92 eV below r²SCAN's, and its conduction-band bottom 0.32 eV above r²SCAN's, whose gap is 1.55 eV with the supercell's settings. Unless it is said below, a deep level stays put while those edges move, so its depth changes by that edge's shift.", "The defect is neutral at every Fermi level, with no level in the gap.", "At a charge of 0, it has 6 O at 2.05 Å, where In had 6 O at 2.19 Å.", "These energies put the crystal 14 meV per atom above its competing phases of other formulas, which is within the functional's error, so it is taken as level with them, which narrows the chemical potentials' range or fixes them.", "With the Fermi level at the valence-band top, the formation energy is 1.75 eV at a charge of +2. By these runs that charge is never stable, and in a larger cell the defect may not keep it."], "on_the_method": {"known_error": "This sort of defect wasn't checked systematically, but donors' levels deeper than 0.1 eV were 0.4 eV from measured ones on average, and anion vacancies' 0.6 eV; formation energies were 0.5 eV off for Schottky and Frenkel pairs, nearly all in halides, and a like calculation of neutral oxygen vacancies was 0.8 eV off."}}, "run_times": {"this_property": ["Our DFT code, r²SCAN single point (11 atoms, 100 k-points): 7 s on 4 vCPUs (Intel Xeon Platinum 8488C).", "Our DFT code, HSE06 single point with band energies (11 atoms, 100 k-points, bands at 1 k-point): 48 s on 16 vCPUs (AMD EPYC).", "Our DFT code, r²SCAN single point with band energies (11 atoms, 169 k-points, bands at 4 k-points): 10 s on 4 vCPUs (AMD EPYC).", "Our DFT code, r²SCAN DFPT Γ-point phonons, permittivity and Born charges with their ground state (11 atoms, 128 k-points, further k-points of its own for the field's response): 62 s on 16 vCPUs (AMD EPYC).", "pydefect, finite-size charge corrections, 17 runs: 2 to 5 s each on 4 vCPUs, summing to 41 s.", "Its runs, timed or not, include those on the perfect crystal, and any on an element, but not those behind its hull of competing phases."]}}